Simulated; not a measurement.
{"formula": "UO2(H2AsO4)2·H2O", "space_group": "C2/c", "property": "Seebeck coefficient against doping and temperature", "of": {"carriers": "holes"}, "method": {"name": "Boltzmann equation at a constant relaxation time, on r²SCAN's bands with spin–orbit coupling and without rVV10", "program": "The DFT code and BoltzTraP2 26.3.1", "known_error": "In our only tests with gaps over 1 eV in r²SCAN, on three oxides and TiCoSb, whose gaps reach 2.2 eV, it fell short of all 14 measured coefficients, typically by a third."}, "notes": ["BoltzTraP2 interpolated the bands from 33 k-points that symmetry leaves distinct, and misses further points near the edges by about 1 meV.", "Each mass is that of one parabolic band with as many holes and the same conductivity or Seebeck coefficient.", "The values without an axis are for grains of all orientations side by side. In so low a symmetry the axes are the conductivity's principal ones, which are found anew at each doping and temperature.", "While one sign of carrier conducts, the coefficient depends on how the relaxation time changes with energy, and not on its length. The second set of values has scattering in proportion to the density of states, which in doped crystals missed measurements by more, nearly always falling short, and sometimes had the wrong sign.", "The highest power factor is sought among the dopings of 10¹⁷ to 10²¹ per cm³ that give the coefficient the carriers' own sign, and leave the Fermi level within 0.5 eV of the gap.", "Doping only moves the Fermi level in the static crystal's bands, which is crude at 10²¹ per cm³. Phonon drag and polarons are left out, and whether the crystal can be so doped or so heated isn't calculated.", "The remaining notes are on the crystal's structure and ground state.", "Where empty 5f levels set the gap, that in r²SCAN+rVV10 can be far narrower than a hybrid functional's, and we haven't tested it against measurement.", "With spin–orbit coupling a gap in r²SCAN+rVV10 is usually too narrow, so it needn't be nearer the real one than the gap without."], "caution": "Some of these results are doubtful; see the notes after them.", "values": {"net_doping_per_cm3": [1e+18, 1e+19, 1e+20, 1e+21], "seebeck_coefficient_microvolt_per_K": {"300 K": [690, 492, 294, 98], "600 K": [740, 542, 343, 142], "900 K": [770, 572, 373, 172]}, "seebeck_coefficient_with_scattering_by_density_of_states_microvolt_per_K": {"300 K": [649, 451, 253, 63], "600 K": [712, 514, 316, 116], "900 K": [750, 552, 353, 154]}, "seebeck_coefficient_by_axis_microvolt_per_K": {"best conducting": {"300 K": [688, 490, 292, 96], "600 K": [738, 539, 340, 139], "900 K": [767, 568, 370, 170]}, "second": {"300 K": [682, 484, 286, 92], "600 K": [738, 540, 341, 141], "900 K": [770, 571, 372, 171]}, "third": {"300 K": [717, 519, 320, 119], "600 K": [753, 555, 356, 151], "900 K": [781, 582, 384, 183]}}, "conductivity_over_relaxation_time_1e18_per_ohm_m_s": {"300 K": [0.0046, 0.046, 0.45, 3.5], "600 K": [0.0026, 0.026, 0.26, 2.1], "900 K": [0.0017, 0.017, 0.17, 1.4]}, "conductivity_over_relaxation_time_by_axis_1e18_per_ohm_m_s": {"best conducting": {"300 K": [0.0073, 0.072, 0.71, 5.5], "600 K": [0.0041, 0.041, 0.4, 3.2], "900 K": [0.0026, 0.026, 0.25, 2.2]}, "second": {"300 K": [0.0048, 0.048, 0.46, 3.4], "600 K": [0.0026, 0.026, 0.26, 2.1], "900 K": [0.0017, 0.017, 0.16, 1.4]}, "third": {"300 K": [0.0017, 0.017, 0.17, 1.6], "600 K": [0.0012, 0.012, 0.11, 0.98], "900 K": [0.00078, 0.0078, 0.077, 0.68]}}, "fermi_level_below_the_valence_band_top_eV": {"300 K": [-0.16, -0.1, -0.04, 0.04], "600 K": [-0.37, -0.25, -0.13, 0.0], "900 K": [-0.6, -0.42, -0.24, -0.05]}, "conductivity_mass_in_electron_masses": {"300 K": [6.1, 6.1, 6.3, 8.1], "600 K": [11, 11, 11, 13], "900 K": [17, 17, 17, 20]}, "seebeck_mass_in_electron_masses": {"300 K": [4.6, 4.6, 4.5, 3.5], "600 K": [3.4, 3.4, 3.3, 2.8], "900 K": [2.8, 2.8, 2.8, 2.5]}, "highest_power_factor_over_relaxation_time_1e10_W_per_m_K2_s": {"300 K": 5.1, "600 K": 4.8, "900 K": 4.3}, "doping_at_that_power_factor_per_cm3": {"300 K": 3e+20, "600 K": 5e+20, "900 K": 7e+20}, "seebeck_coefficient_at_that_power_factor_microvolt_per_K": {"300 K": 189, "600 K": 200, "900 K": 203}, "gap_of_these_bands_eV": 2.55}, "structure": {"cell": {"a": 13.091, "b": 8.765, "c": 8.896, "beta": 125.12}, "sites": [["U", "4e", 0, 0.1519, 0.25], ["H", "8f", 0.028, 0.1883, 0.6917], ["H", "8f", 0.0986, 0.399, 0.0815], ["H", "8f", 0.2432, 0.1081, 0.2207], ["As", "8f", 0.1861, 0.4935, 0.94], ["O", "4e", 0, 0.8758, 0.25], ["O", "8f", 0.0541, 0.1546, 0.4853], ["O", "8f", 0.0726, 0.4122, 0.9526], ["O", "8f", 0.1243, 0.364, 0.2859], ["O", "8f", 0.1998, 0.0536, 0.3488], ["O", "8f", 0.2297, 0.3515, 0.8566]], "relaxed_in": "r²SCAN+rVV10", "starting_structure": "a calculated one from the Materials Project"}, "ground_state": {"method": "r²SCAN+rVV10", "program": "dft", "energy_above_hull_meV_per_atom": 0, "magnetic_order": "none"}, "notes_on_the_results": {"notes": ["The holes are so heavy that they may hop rather than move in bands, which the calculation assumes.", "The bands have a gap of 2.55 eV, against a gap of 2.87 eV without spin–orbit coupling. r²SCAN puts empty f bands too low and filled ones too high, so these results would be unreliable if the narrow f bands of U lay near a band edge, which this calculation doesn't tell.", "Within 0.3 eV of their top, the valence bands have maxima at the zone-boundary point k = (1, 0, 0) (one valley) and at the zone-boundary point k = (0, 0, 0.5) (one valley, 0.15 eV lower). Here k is in the reciprocal axes of the conventional cell. Valleys with a barrier of under 15 meV between them count as one."]}, "run_times": {"this_property": ["r²SCAN single point (40 atoms, 24 k-points): 21 s on 4 vCPUs (AMD EPYC).", "r²SCAN single point (40 atoms, 100 k-points): 20 s on 16 vCPUs (AMD EPYC).", "r²SCAN single point with band energies, 2 runs (40 atoms, 24 k-points): 16 s (bands at 33 k-points) and 27 s (bands at 74 k-points) on 16 vCPUs (AMD EPYC).", "r²SCAN+SOC single point with band energies, 2 runs (40 atoms, 24 k-points): 55 s (bands at 32 k-points) and 56 s (bands at 33 k-points) on 16 vCPUs (Intel Xeon).", "BoltzTraP2, band interpolation and Boltzmann transport (40 atoms, 24 bands, 33 irreducible k-points): 5 s on 4 vCPUs (Intel Xeon).", "BoltzTraP2, band interpolation and search for valleys (40 atoms, 24 bands, 33 irreducible k-points): 2 s on 4 vCPUs (Intel Xeon).", "Together these used 48 vCPU-minutes."]}}